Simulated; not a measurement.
{"formula": "Ca5Ga2Sb6", "space_group": "Pbam", "property": "point defect", "of": {"defect": "Sb vacancy", "site": ["Sb", "4h", 0.0242, 0.4002, 0.5]}, "method": {"name": "HSE06 supercell at one k-point, with the atoms held where r²SCAN+rVV10 left them after a search in PBEsol, and corrected for its size", "program": "VASP 6.6.1, with our DFT code for the band gap and the permittivities, and pydefect 0.10.1 for the correction"}, "notes": ["The remaining notes are on the crystal's structure and ground state.", "The ground state's band edges weren't searched for again with spin–orbit coupling, so its gap with that may be too wide. The ground state's two gaps alone don't show whether spin–orbit coupling has inverted the bands."], "caution": "Some of these results are doubtful; see the notes after them.", "structure": {"cell": {"a": 12.056, "b": 13.959, "c": 4.439}, "sites": [["Ca", "2a", 0, 0, 0], ["Ca", "4g", 0.0914, 0.2475, 0], ["Ca", "4g", 0.1726, 0.516, 0], ["Ga", "4h", 0.1704, 0.7113, 0.5], ["Sb", "4g", 0.1624, 0.8219, 0], ["Sb", "4h", 0.0242, 0.4002, 0.5], ["Sb", "4h", 0.1553, 0.0922, 0.5]], "relaxed_in": "r²SCAN+rVV10", "starting_structure": "a calculated one from the Materials Project"}, "values": {"host_band_gap_eV": 0.37, "stable_charges": [1, -1], "further_charges_may_be_stable": true, "transition_levels": [{"charges": "+1/-1", "above_valence_band_eV": 0.21, "below_conduction_band_eV": 0.15}]}, "ground_state": {"method": "r²SCAN+rVV10", "program": "our DFT code", "energy_above_hull_meV_per_atom": 0, "magnetic_order": "none"}, "notes_on_the_results": {"notes": ["Charges from +3 to −1 were calculated, in a supercell of 78 atoms whose images lie 12.1 Å apart. There, at one mean-value k-point, away from Γ, VASP relaxed 13 defect structures with PBEsol, and then, with r²SCAN+rVV10, the best at each charge that the defect held. A relaxation stops, often at its first step in the second functional, once it is predicted to gain under 4 meV more in the first or 8 meV in the second, and that gain is counted. One that runs out of steps may have up to 50 meV left. The size correction (after Kumagai and Oba) uses a static permittivity of 17 to 21 by axis, from our DFT code's perturbation theory with r²SCAN. That functional gives this crystal a direct gap of only 0.14 eV, so the permittivity is a rough one, from a coarse k-mesh that avoids the points of high symmetry. Of three sites it is on the one that is lowest at a charge of +1, by 0.78 and 0.83 eV in PBEsol. Its other charges were started only there, and on another site its levels may differ.", "VASP then ran HSE06 on three of the defect's structures and on the perfect cell, with the atoms held. Those are the states that were stable in r²SCAN or might become so, and the hybrid hasn't tested any other charge. The valence-band top is the perfect cell's highest level, moved by r²SCAN's step from its k-point to the true top, and the gap of 0.4 eV is HSE06's by our DFT code. These values leave out spin–orbit coupling, which narrows the ground state's gap by 0.04 eV.", "As the Fermi level rises through the gap, the defect's charge goes from +1 to −1. (+1/−1) lies 0.21 eV above the valence-band top and 0.15 eV below the conduction-band bottom. It takes more than one electron at once, but there the charge 0 lies 0.06 eV higher, so near that a negative U isn't shown.", "Counting from the valence-band top, the study from r²SCAN+rVV10's energies, in the same gap, has (+1/−1) at 0.09 eV.", "At a charge of +1, its nearest Ga (at first 2.82 Å away) moves about 0.5 Å outwards, its nearest Sb (at first 2.85 Å away) moves about 0.45 Å inwards, and its 4 nearest Ca (at first 3.18 to 3.28 Å away) move about 0.1 Å outwards. At a charge of −1, its nearest Ga (at first 2.82 Å away) moves about 0.5 Å inwards, its nearest Sb (at first 2.85 Å away) moves about 0.3 Å inwards, and its 4 nearest Ca (at first 3.18 to 3.28 Å away) move by under 0.05 Å on average.", "The remaining notes are on the crystal's structure and ground state.", "In r²SCAN+rVV10, a gap as narrow as this crystal's is often half the real one, or less."], "on_the_method": {"known_error": "This sort of defect wasn't checked systematically, but donors' levels deeper than 0.1 eV were 0.3 eV from measured ones on average, and anion vacancies' 0.5 eV."}}, "run_times": {"this_property": ["Our DFT code, r²SCAN single point (26 atoms, 12 k-points): 32 s on 4 vCPUs (AMD EPYC).", "Our DFT code, r²SCAN single point (26 atoms, 81 k-points): 24 s on 16 vCPUs (AMD EPYC).", "Our DFT code, r²SCAN single point with band energies, 4 runs (26 atoms, 40 k-points): from 21 s (bands at 7 k-points) to 43 s (bands at 71 k-points) on 16 vCPUs (AMD EPYC), summing to 1.8 min.", "Our DFT code, HSE06 single point with band energies, 3 runs (26 atoms, 12 k-points): from 6.2 min (bands at 3 k-points) to 8.9 min (bands at 6 k-points) on 32 vCPUs (AMD EPYC), summing to 22 min.", "Our DFT code, r²SCAN single point with band energies (26 atoms, 32 k-points, bands at 4 k-points): 18 s on 16 vCPUs (AMD EPYC).", "Our DFT code, r²SCAN DFPT permittivity and Born charges with their ground state (26 atoms, 12 k-points): 11 min on 16 vCPUs (AMD EPYC).", "Our DFT code, r²SCAN DFPT Γ-point phonons with their ground state (26 atoms, 12 k-points): 43 min on 16 vCPUs (AMD EPYC).", "pydefect, finite-size charge corrections, 14 runs: 2 to 3 s each on 4 vCPUs (AMD EPYC), summing to 40 s.", "Its runs, timed or not, include those on the perfect crystal, and the semilocal search for the defect's structures."]}}